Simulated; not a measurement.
{"formula": "KCeBr3", "space_group": "C2/m", "property": "magnetic ground state among collinear orders", "method": {"name": "r²SCAN+U (U = 1 eV on Ce)", "program": "dft", "known_error": "On oxides and halides of Ce and uranium we have tested it on only two measured magnets, which are too few to give its error."}, "notes": ["The moments are spins alone, and a site's is that within a sphere whose radius is about 0.4 of its atom's shortest bond.", "The electrons with a U may settle in several states, and this is the lowest that a search found in this cell. The moment on Ce is the spin alone, without the orbital moment, which opposes the spin and is usually larger.", "In our tests on UO₂, CeO₂ and CeF₃, the gap in r²SCAN+U was about 1 to 3 eV too narrow (against the measured gaps in Chen and Kaltsoyannis, J. Phys. Chem. C 126, 11426, 2022; Lukens et al., Chemical Science, 2023; and Itoh et al., Journal of Luminescence, 2009)."], "caution": "Some of these results are doubtful; see the notes after them.", "values": {"magnetic_order": "ferromagnetic", "kind_of_order_is_decided_in_this_method": false, "net_moment_μB_per_formula_unit": 2.0, "magnetisation_T": 0.13, "site_moments_μB": {"Ce": 1.4}}, "structure": {"cell": {"a": 15.531, "b": 4.131, "c": 11.614, "beta": 107.06}, "sites": [["K", "4i", 0.0532, 0, 0.3701], ["Ce", "4i", 0.2607, 0, 0.1394], ["Br", "4i", 0.1049, 0, 0.9029], ["Br", "4i", 0.3487, 0, 0.7716], ["Br", "4i", 0.3862, 0, 0.3906]], "relaxed_in": "r²SCAN+U (U = 1 eV on Ce)", "starting_structure": "a calculated one from the Alexandria database"}, "ground_state": {"method": "r²SCAN+U", "program": "dft", "energy_above_hull_meV_per_atom": 31}, "notes_on_the_results": {"notes": ["By their coarse meshes of k-points, the list's energies can be several meV off.", "The lowest calculated mixture of competing phases rests on the fitted energy of Ce, with which that metal's compounds are usually off by 0.1 eV for each of its atoms, and seldom by over 0.3. Alloys and other metal-rich compounds of Ce are left out in r²SCAN+U, and one of them might lower the mixture.", "The magnetic order is undecided, since the lowest states are too close to rank with confidence. One of them has opposed spins and no net moment, and the values are for another.", "No state is clearly lower than this one, of those found from 12 collinear starts. The list's distances and energies, per Ce, are from rougher runs with fewer k-points, on the structure relaxed from parallel spins. With the full k-points, and relaxed only where that promised a gain, the best other state lies 0.1 meV per Ce lower. That is so slight that parallel spins are shown by convention. The gap depends on the order: in r²SCAN+U and on the same k-points, another state, with opposed spins and no net moment, has a gap that is 0.09 eV wider. The list leaves out further states, from +35 up."]}}